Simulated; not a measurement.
{"material": "amorphous Si₅₅H₄₅ at 1.650 g/cm³", "family": "covalent amorphous films", "design": {"base": "Si", "second": "H", "second_percent": 45, "third": null, "third_percent": 0, "fourth": null, "fourth_percent": 0, "packing": 80}, "nominal_atomic_percent": {"H": 45.0, "Si": 55.0}, "method": "One cell of this glass, which learned potentials quenched from the melt and DFT then relaxed. One cell's values scatter about the glass's. Springs hindered gas molecules from forming while it was hot, and where there is Si they also hinder any O from bonding to C or H. The density is an input. So fast a quench leaves far more dangling bonds than a real film has, and the composition may really crystallise or unmix. VASP then calculated the cells in r²SCAN+rVV10 at one k-point, without spin. A cell counts as relaxed if no force is over 0.15 eV/Å. A learned potential proposes how the ions follow a strain or a field, and directions in which it slides are pinned. That can leave one cell's modulus a fifth too high. The moduli are Voigt's averages, an upper bound. Neighbours are counted within 0.4 Å of the sum of their covalent radii but not across four-membered rings, and their means are over the atoms other than hydrogen. The mean bond length averages each kind of bond's median, and leaves out bonds to hydrogen. The formation energy is from the elements' crystals and molecules, whose runs had their own cutoff and k-meshes, with no correction. The electrons' responses are plain r²SCAN's. The spectrum is of independent electrons on a finer mesh, with the empty bands raised by HSE06's shift. The index is at 633 nm, from ε∞ in a finite field, with that spectrum's dispersion. A defect's absorption can pull a cell's index below √ε∞.", "check_against_measurements": {"summary": "Against measurements on deposited films, at their measured densities, this method's mean error, and its root-mean-square error in a change, were: Young's modulus 15% high and 31% (9 cases, and 4 with no value); index 31% high and 76% (10 cases, and 7 with no value); dielectric constant κ 4% low and 23% (13 cases, and 1 with no value). Over amorphous materials of all sorts, they were 1% high and 2% for 50 bond lengths, and 1% high and 13% for 53 coordination numbers. The index did no better than predicting no change. No formation energy or thermal conductivity was compared.", "properties": {"Young's modulus": {"bar": "missed, with an error in a change of 31%, against a bar of 22% and 143% for predicting no change", "least_change_taken_as_resolved": "37%"}, "dielectric constant κ": {"bar": "missed, with an error in a change of 23%, against a bar of 15% and 40% for predicting no change", "least_change_taken_as_resolved": "27%"}, "mean bond length": {"bar": "missed, with an error in a change of 2.7% among films, against a bar of 2% and 22% for predicting no change", "least_change_taken_as_resolved": "4%"}, "mean coordination number": {"bar": "missed, with an error in a change of 13% (15% among films), against a bar of 10% and 69% for predicting no change", "least_change_taken_as_resolved": "17%"}}, "failed": {"refractive index": "an error in a change of 76%, against a bar of 3.5% and 18% for predicting no change"}}, "atoms_in_the_cell": {"H": 66, "Si": 81}, "density_g_per_cm3": 1.65, "youngs_modulus_gpa": 35.162, "mean_coordination": 3.963, "mean_bond_length_angstrom": 2.346, "formation_energy_ev_per_atom": 0.176, "pressure_gpa": 0.242, "bulk_modulus_gpa": 25.651, "shear_modulus_gpa": 13.827, "hse06_gap_between_levels_at_gamma_ev": 0.469, "failures": ["It gave no response to a field. Its gap in r²SCAN is under 0.25 eV, which is too narrow for a finite field."], "structure_from_the_learned_potential": {"cubic_cell_side_angstrom": 13.307, "positions_angstrom": {"H": [[1.554, 8.76, 12.285], [6.662, 6.822, 8.484], [8.511, 2.436, 12.025], [4.873, 2.681, 8.717], [11.241, 1.654, 10.936], [9.559, 9.654, 8.181], [10.284, 5.002, 10.525], [10.098, 4.76, 7.698], [5.649, 7.729, 11.186], [8.129, 6.202, 2.478], [6.843, 5.824, 4.277], [4.838, 9.912, 11.737], [5.824, 2.195, 12.241], [12.566, 10.294, 4.366], [5.876, 8.539, 1.556], [9.921, 2.244, 5.886], [1.835, 3.023, 7.03], [11.552, 11.614, 7.08], [11.916, 9.776, 11.739], [1.43, 12.19, 0.898], [9.16, 2.975, 8.995], [9.731, 12.444, 5.939], [6.498, 10.62, 10.481], [7.658, 11.109, 3.439], [8.22, 10.073, 6.39], [4.234, 11.105, 8.89], [9.8, 9.788, 1.169], [8.834, 10.051, 12.354], [7.611, 13.068, 6.342], [9.861, 7.875, 9.767], [10.753, 7.807, 0.185], [8.375, 5.225, 9.308], [12.115, 2.474, 7.064], [4.824, 6.076, 9.976], [10.576, 11.971, 1.151], [7.012, 5.971, 11.187], [5.082, 5.299, 2.134], [0.749, 7.88, 5.679], [4.701, 8.686, 8.742], [11.629, 8.42, 8.207], [6.282, 10.138, 7.755], [8.917, 6.395, 12.803], [12.527, 7.223, 10.389], [2.374, 3.259, 9.799], [5.118, 4.914, 12.228], [1.719, 11.566, 5.496], [7.713, 0.958, 8.762], [6.408, 12.435, 7.922], [0.425, 10.307, 7.249], [0.939, 4.865, 8.787], [0.711, 7.354, 8.718], [12.592, 5.793, 6.384], [12.785, 12.191, 2.047], [8.545, 8.565, 4.249], [12.69, 3.054, 9.693], [11.54, 3.907, 5.306], [10.383, 0.021, 8.268], [10.527, 0.849, 1.921], [6.31, 2.808, 7.151], [4.729, 11.695, 1.777], [10.081, 8.342, 6.117], [8.523, 6.726, 7.049], [4.877, 4.821, 8.0], [10.843, 0.437, 12.935], [6.141, 3.917, 10.284], [3.235, 4.565, 6.352]], "Si": [[11.289, 10.543, 10.618], [9.758, 12.803, 13.301], [10.549, 8.98, 9.05], [8.633, 2.51, 5.178], [9.976, 8.484, 4.648], [3.867, 6.093, 1.768], [12.211, 5.209, 5.07], [5.2, 1.874, 2.49], [2.829, 2.59, 12.889], [7.894, 3.499, 12.884], [2.401, 7.951, 11.358], [4.892, 11.476, 4.682], [0.636, 1.833, 12.356], [8.841, 4.252, 8.301], [3.497, 3.119, 3.597], [12.753, 6.428, 11.629], [13.231, 1.955, 1.362], [1.176, 0.034, 10.865], [12.219, 2.773, 11.081], [3.051, 1.219, 4.891], [3.072, 11.288, 6.086], [2.81, 9.538, 1.542], [4.108, 12.88, 12.741], [11.909, 0.787, 4.357], [12.243, 7.701, 0.163], [12.715, 1.217, 6.54], [11.156, 4.754, 11.713], [11.0, 10.492, 1.692], [7.848, 0.093, 1.185], [0.897, 8.792, 2.637], [7.404, 0.539, 5.098], [2.654, 11.609, 11.399], [7.095, 7.164, 7.103], [3.466, 0.981, 1.196], [7.173, 11.897, 10.849], [6.332, 12.507, 12.936], [6.191, 5.568, 5.594], [1.822, 8.291, 4.716], [1.705, 8.372, 9.165], [3.655, 7.96, 7.962], [5.231, 0.503, 4.442], [2.371, 13.255, 3.016], [4.029, 5.763, 8.763], [11.123, 10.399, 4.01], [6.891, 9.428, 6.596], [6.405, 4.668, 11.531], [12.88, 12.01, 9.74], [1.666, 5.771, 11.736], [2.507, 0.569, 8.889], [0.1, 0.058, 2.723], [0.609, 5.172, 3.454], [4.658, 1.373, 9.384], [2.125, 4.72, 9.669], [4.568, 1.63, 11.663], [1.515, 3.513, 2.185], [0.996, 10.504, 8.623], [9.515, 5.14, 0.048], [9.066, 3.228, 3.004], [7.364, 2.369, 1.578], [3.656, 11.326, 2.759], [3.953, 4.923, 5.095], [10.248, 12.445, 4.546], [4.582, 8.147, 0.921], [4.601, 8.463, 11.932], [9.298, 11.267, 11.613], [12.885, 6.892, 2.254], [2.625, 6.301, 3.816], [5.718, 9.284, 4.612], [1.615, 10.957, 0.067], [11.006, 6.643, 3.653], [1.737, 1.546, 6.857], [13.008, 9.817, 0.822], [7.305, 3.77, 6.605], [9.416, 5.45, 2.386], [6.589, 0.038, 9.072], [2.484, 4.738, 0.397], [3.689, 9.037, 5.842], [2.978, 11.683, 8.344], [8.209, 12.502, 3.368], [11.743, 12.849, 7.886], [11.112, 2.085, 2.538]]}}, "structure_relaxed_by_dft": {"cubic_cell_side_angstrom": 13.307, "positions_angstrom": {"H": [[1.583, 8.714, 12.346], [6.731, 6.708, 8.439], [8.534, 2.413, 12.022], [4.85, 2.706, 8.665], [11.246, 1.662, 10.99], [9.586, 9.681, 8.173], [10.291, 5.039, 10.515], [10.075, 4.761, 7.708], [5.676, 7.75, 11.191], [8.172, 6.244, 2.427], [6.894, 5.741, 4.233], [4.855, 9.941, 11.78], [5.835, 2.173, 12.215], [12.577, 10.33, 4.337], [5.828, 8.524, 1.614], [9.94, 2.24, 5.88], [1.783, 3.064, 7.046], [11.548, 11.618, 7.038], [11.935, 9.807, 11.759], [1.37, 12.226, 0.895], [9.221, 2.86, 8.907], [9.716, 12.461, 5.944], [6.531, 10.676, 10.496], [7.654, 11.091, 3.45], [8.27, 10.032, 6.41], [4.23, 11.128, 8.831], [9.728, 9.885, 1.169], [8.824, 10.062, 12.355], [7.619, 13.112, 6.363], [9.845, 7.902, 9.79], [10.731, 7.798, 0.196], [8.36, 5.062, 9.384], [12.081, 2.5, 7.066], [4.774, 6.106, 10.007], [10.621, 12.058, 1.2], [7.021, 5.97, 11.159], [5.053, 5.275, 2.095], [0.736, 7.789, 5.731], [4.716, 8.706, 8.761], [11.652, 8.4, 8.235], [6.389, 10.092, 7.876], [8.914, 6.38, 12.789], [12.519, 7.247, 10.388], [2.391, 3.251, 9.829], [5.135, 4.933, 12.271], [1.685, 11.589, 5.438], [7.69, 1.031, 8.782], [6.443, 12.432, 7.94], [0.379, 10.292, 7.259], [0.923, 4.821, 8.757], [0.725, 7.353, 8.76], [12.615, 5.705, 6.374], [12.784, 12.104, 2.14], [8.569, 8.567, 4.265], [12.692, 3.048, 9.697], [11.494, 3.881, 5.235], [10.355, 0.025, 8.24], [10.527, 0.817, 1.947], [6.291, 2.759, 7.1], [4.816, 11.683, 1.775], [10.174, 8.367, 6.104], [8.566, 6.682, 6.923], [4.91, 4.876, 7.989], [10.802, 0.474, 12.958], [6.107, 3.904, 10.295], [3.276, 4.562, 6.353]], "Si": [[11.304, 10.557, 10.623], [9.751, 12.797, 0.03], [10.559, 8.986, 9.055], [8.65, 2.523, 5.175], [10.012, 8.493, 4.634], [3.836, 6.082, 1.753], [12.212, 5.169, 5.042], [5.191, 1.883, 2.501], [2.835, 2.583, 12.868], [7.909, 3.485, 12.868], [2.425, 7.957, 11.369], [4.892, 11.503, 4.714], [0.64, 1.809, 12.353], [8.843, 4.172, 8.303], [3.489, 3.125, 3.586], [12.754, 6.447, 11.625], [13.222, 1.884, 1.349], [1.171, 0.038, 10.846], [12.229, 2.785, 11.094], [3.024, 1.237, 4.91], [3.025, 11.287, 6.053], [2.808, 9.569, 1.57], [4.048, 12.912, 12.72], [11.908, 0.795, 4.357], [12.226, 7.7, 0.173], [12.694, 1.243, 6.541], [11.159, 4.767, 11.703], [10.983, 10.516, 1.664], [7.826, 0.101, 1.223], [0.899, 8.809, 2.69], [7.389, 0.574, 5.115], [2.62, 11.579, 11.397], [7.141, 7.129, 7.068], [3.457, 0.972, 1.212], [7.185, 11.967, 10.867], [6.267, 12.501, 12.974], [6.209, 5.557, 5.546], [1.791, 8.234, 4.759], [1.706, 8.392, 9.188], [3.657, 7.996, 7.979], [5.208, 0.525, 4.481], [2.383, 13.235, 3.037], [4.025, 5.79, 8.757], [11.127, 10.441, 3.994], [6.932, 9.416, 6.661], [6.404, 4.674, 11.53], [12.868, 12.031, 9.717], [1.667, 5.768, 11.694], [2.479, 0.581, 8.871], [0.107, 0.011, 2.744], [0.59, 5.112, 3.406], [4.626, 1.4, 9.341], [2.125, 4.708, 9.629], [4.563, 1.646, 11.618], [1.516, 3.462, 2.147], [0.986, 10.513, 8.616], [9.527, 5.132, 0.035], [9.073, 3.242, 2.993], [7.341, 2.396, 1.583], [3.715, 11.34, 2.763], [3.963, 4.921, 5.077], [10.224, 12.478, 4.547], [4.555, 8.153, 0.931], [4.625, 8.48, 11.942], [9.31, 11.278, 11.624], [12.937, 6.887, 2.233], [2.587, 6.272, 3.792], [5.724, 9.311, 4.685], [1.601, 10.977, 0.091], [11.053, 6.656, 3.636], [1.709, 1.582, 6.859], [13.006, 9.818, 0.826], [7.286, 3.752, 6.601], [9.449, 5.463, 2.367], [6.578, 0.082, 9.069], [2.469, 4.732, 0.363], [3.661, 9.036, 5.858], [2.961, 11.697, 8.305], [8.162, 12.502, 3.394], [11.72, 12.854, 7.857], [11.11, 2.074, 2.529]]}}, "run_times": ["melt and quenches on learned NEPs in LAMMPS, and an anneal on PET-MAD-S 1.6, 6 runs (146 to 147 atoms): 6,146 to 6,709 s each on 4 vCPUs (AMD EPYC).", "r²SCAN+rVV10 relaxation in VASP, 6 runs (146 to 147 atoms): 309 to 954 s each on 16 vCPUs (AMD EPYC, Intel Xeon).", "r²SCAN response to a field in VASP, with no result, 3 runs: 70 to 124 s each on 16 vCPUs (AMD EPYC).", "r²SCAN+rVV10 elastic constants in VASP, 6 runs (146 to 147 atoms): 751 to 1,711 s each on 16 vCPUs (AMD EPYC, Intel Xeon).", "HSE06 levels in VASP, 4 runs (146 to 147 atoms): 102 to 495 s each on 16 vCPUs (AMD EPYC, Intel Xeon).", "r²SCAN optical spectrum in VASP, 4 runs (146 to 147 atoms): 640 to 768 s each on 16 vCPUs (AMD EPYC, Intel Xeon).", "r²SCAN response to a field in VASP (147 atoms): 1,012 s on 16 vCPUs (AMD EPYC).", "r²SCAN+rVV10 force constants in VASP (147 atoms): 729 s on 16 vCPUs (AMD EPYC)."]}